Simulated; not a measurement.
{"fragment": "Al(Me-amd)(CH3)", "formula": "AlC5H12N2", "abbreviations": {"Me-amd": "N,N'-dimethylacetamidinate, C4H9N2"}, "face": "Ru(10-11)", "about": "Part of a network of reactions for the thermal atomic layer deposition of Ru on itself. The slab was cut from the crystal at rev-vdW-DF2's lattice (a = 2.711, c = 4.276 Å), and is 6.5 Å thick, with its lowest 50% of atoms held. In rev-vdW-DF2 its surface energy is 10% above that of the lowest face that was tried, (0001). In rev-vdW-DF2's tests of this slab with Cl, CO and an adatom, a finer k-mesh than the energies' moved an energy of adsorption by up to 0.02 eV (1.0%), a wider cell (where the site was the same) by 0.008 eV (0.4%), and more held layers by 0.09 eV (4.8%), where the percentages are of those energies' mean size.", "method": "Plane-wave PAW DFT. rev-vdW-DF2 made the structures and vibrations, from starts that learned potentials proposed, and r²SCAN+rVV10, optB88-vdW and RPBE are single points on those structures. optB88-vdW is close kin to rev-vdW-DF2, so their agreement shows little, and RPBE has no dispersion, so it binds large fragments too weakly. A star marks what is adsorbed. Each fragment is alone in its cell on a clean face, where a film that grows is crowded and rough. Energies are electronic, with no zero-point energy unless they say so. The slab is Ru56, with its lowest 28 atoms held, in a cell of 0.93 nm² by 25 Å, with a dipole correction. Its k-mesh is 2×2 shifted for structures and 3×3 for energies, which are extrapolated from a Gaussian smearing of 0.2 eV. Each energy had a search for lower electronic states. rev-vdW-DF2's also tested for a magnet, and the other methods have spin only where it found one. Free molecules and solids were relaxed in rev-vdW-DF2 too, in cells and meshes of their own, and each method has one cutoff for them and the slab. Atoms count as bonded within 1.22 times the sum of their covalent radii plus 0.1 Å, and hollows of different stacking aren't told apart. Wavenumbers are with the slab held still, so by the reduced mass the stretch of a bond to one of its atoms is too low, by up to about half where that atom is much the lighter.", "search": "The learned potential PET-MAD relaxed 112 starts, which were made by docking it at random sites. It then tried 96 changes to the lowest. Another learned potential relaxed 144 more starts. DFT relaxed 5 of the proposed structures.", "known_errors": ["Against 9 binding energies of H, O and small molecules on Ru, Rh and Ir, derived from measurements, the mean absolute error was 0.33 eV (29% of the mean size) in rev-vdW-DF2, 0.49 (43%) in r²SCAN+rVV10, 0.33 (29%) in optB88-vdW and 0.29 (25%) in RPBE. In rev-vdW-DF2, all of them were too strong. RPBE's error is mostly that of NH₃ and two alkanes, which it binds too weakly or not at all. In rev-vdW-DF2, 7 differences between them of over 0.2 eV (0.61 on average) were 25% off, and 100% had the right sign. So rev-vdW-DF2 missed our pass mark (0.2 eV and 25%, with differences under 50% off and 85% right in sign). Trends between faces are barely tested. No measured case had a halogen, a precursor or a large ligand, or was on Mo or a compound.", "In all 26 whole reactions that were checked against tabulated enthalpies (of metal halides, carbonyls and RuO₄), all four methods put the way from the gaseous precursor to the film too far uphill, by a mean 1.6 to 1.9 eV a molecule (47% to 57% of the mean size). Their spread doesn't show this error, and how it's shared among the steps is unknown.", "A random 75 early fragments were searched again, about three times as hard and from another seed. In rev-vdW-DF2 that found a state over 0.1 eV lower (3% of a mean formation energy) in 6 of them, by at most 0.8 eV. The larger ones among them had had about 50 to 65 starts on PET-MAD, where later ones have 112."], "first_starts_that_became_something_else_on_PET-MAD": {"Al(Me-amd)* + CH3*": 5, "Al(CH3CNCH3)(CH3N)(CH3)*": 2, "Al(CH3)* + Me-amd*": 1}, "formation_energy_eV": {"reaction": "Al(solid) + 5 CH4(g) + 2 NH3(g) → Al(Me-amd)(CH3)* + 7 H2(g)", "rev-vdW-DF2": 0.82, "r²SCAN+rVV10": 1.09, "optB88-vdW": 0.67, "RPBE": 3.83, "range": "3.16 eV, 197% of their mean size (0.42 eV without RPBE)", "signs": "agree"}, "in_rev-vdW-DF2": {"bonded": "Al to 4 Ru; N to 1 Ru; C to 1 Ru; N to 2 Ru", "bonds_to_the_slab_Å": {"Al1–Ru(s)": [2.52, 2.73, 2.76, 2.95], "N10–Ru(s)": [2.17], "C11–Ru(s)": [2.17], "N16–Ru(s)": [2.11, 2.14]}, "own_bonds_Å": {"Al1–C2": 1.98, "Al1–N10": 1.95, "C6–N10": 1.47, "N10–C11": 1.39, "C11–C12": 1.51, "C11–N16": 1.45, "N16–C17": 1.48}, "bader_charge_e": 0.39, "bader_charges_e": {"Al1": 1.98, "C2": -0.69, "C6": 0.31, "N10": -1.27, "C11": 0.59, "C12": 0.01, "N16": -0.97, "C17": 0.3}, "work_function_eV": {"clean": 5.2, "with_it": 4.08}, "d_band_centre_of_the_bonded_atoms_when_clean_eV": -1.38, "largest_move_of_a_slab_atom_Å": 0.17, "wavenumbers_cm-1": "57 68 85 112 122 128 150 160 190 205 216 235 258 270 301 329 347 364 418 507 560 596 598 610 650 757 903 994 1009 1051 1074 1081 1088 1128 1148 1192 1282 1346 1378 1388 1393 1397 1404 1410 1418 1424 1428 1450 2892 2901 2906 2912 2963 2970 2980 2984 2994 3007 3010 3029", "poses_and_their_eV_above_it_on_the_structures_mesh": [["Al to 4 Ru; N to 1 Ru; C to 1 Ru; N to 2 Ru", 0.0], ["Al to 4 Ru; N to 1 Ru; C to 1 Ru; N to 2 Ru", 0.06], ["Al to 3 Ru; N to 1 Ru; C to 1 Ru; N to 2 Ru", 0.11], ["Al to 4 Ru; N to 1 Ru; C to 1 Ru; N to 2 Ru", 0.13], ["Al to 4 Ru; N to 1 Ru (×2); C to 1 Ru", 0.34]], "structure_Å": "Al1 0.00 0.00 1.80; C2 0.83 -0.46 3.53; H3 0.07 -0.78 4.27; H4 1.37 0.41 3.96; H5 1.55 -1.28 3.41; C6 -0.97 2.46 3.07; H7 -1.17 2.24 4.13; H8 -1.48 3.39 2.78; H9 0.11 2.62 2.94; N10 -1.37 1.32 2.24; C11 -2.73 1.10 2.00; C12 -3.75 1.86 2.82; H13 -4.76 1.63 2.46; H14 -3.60 2.94 2.75; H15 -3.67 1.57 3.89; N16 -3.09 -0.24 1.60; C17 -3.72 -1.06 2.66; H18 -4.68 -0.62 2.99; H19 -3.04 -1.15 3.52; H20 -3.93 -2.07 2.26; Ru(s) 0.87 1.58 -0.29; Ru(s) 0.83 -1.13 -0.30; Ru(s) -1.83 -1.13 0.12; Ru(s) -1.78 1.67 0.14; Ru(s) -4.02 0.20 -0.25"}, "run_times": ["a search for a fragment's poses with the learned potential PET-MAD (76 atoms): 503 s on 16 vCPUs (Intel Xeon).", "relaxations with a learned potential, and not DFT (76 atoms): 29 s on one shared H100.", "rev-vdW-DF2 relaxation of a slab, 6 runs (56 to 76 atoms): 27 to 343 s each on 16 vCPUs (AMD EPYC, Intel Xeon).", "rev-vdW-DF2 single point on a slab, with a search for lower electronic states, 3 runs (56 to 76 atoms): 19 to 447 s each on 16 vCPUs (AMD EPYC).", "r²SCAN+rVV10 single point on a slab, with a search for lower electronic states, 2 runs (56 to 76 atoms): 107 to 162 s each on 16 vCPUs (AMD EPYC).", "optB88-vdW single point on a slab, with a search for lower electronic states, 2 runs (56 to 76 atoms): 68 to 99 s each on 16 vCPUs (Intel Xeon).", "RPBE single point on a slab, with a search for lower electronic states, 2 runs (56 to 76 atoms): 29 to 42 s each on 16 vCPUs (AMD EPYC).", "rev-vdW-DF2 force constants of an adsorbate by finite differences in the DFT code, 4 runs (76 atoms): 291 to 776 s each on 16 vCPUs (AMD EPYC, Intel Xeon)."]}